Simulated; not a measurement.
{"formula": "C15H6F4INO", "space_group": "P2_1", "property": "electric field gradients and quadrupole couplings", "method": {"name": "r²SCAN+rVV10", "program": "dft", "known_error": "In our tests on 74 crystals, 83 quadrupole couplings of various elements lay typically 10% from the measured ones, and within 25% four times in five, though small ones can be far off."}, "notes": ["The gradients are for atoms at rest. Vzz is the tensor's principal value of largest size. A coupling is the size of eQVzz/h, for the isotope's tabulated quadrupole moment Q (Stone, IAEA, INDC(NDS)-0833, 2021). A site's number counts its element's sites in the structure's order.", "Spin–orbit coupling is left out, which can move the gradients at and beside I. In our tests it moved some heavy elements' by next to nothing, and Bi's in Bi₂Se₃ by over half.", "Our tests had no ²H, and no ¹⁴N in a molecule. Where water or a CH₃, NH₃ or NH₄ group turns, a measured coupling is an average, and can be far smaller.", "The remaining notes are on the crystal's structure and ground state.", "In a crystal of molecules, the gap in r²SCAN+rVV10 was typically 35 to 45% narrower than by G₀W₀ in our tests."], "caution": "Some of these results are doubtful; see the notes after them.", "values": {"sites": {"C1": {"Vzz_1e21_V_per_m2": 2.62, "asymmetry": 0.36}, "C2": {"Vzz_1e21_V_per_m2": 3.08, "asymmetry": 0.15}, "C3": {"Vzz_1e21_V_per_m2": 3.15, "asymmetry": 0.66}, "C4": {"Vzz_1e21_V_per_m2": 3.22, "asymmetry": 0.09}, "C5": {"Vzz_1e21_V_per_m2": 2.31, "asymmetry": 0.49}, "C6": {"Vzz_1e21_V_per_m2": 4.31, "asymmetry": 0.25}, "C7": {"Vzz_1e21_V_per_m2": 2.96, "asymmetry": 0.31}, "C8": {"Vzz_1e21_V_per_m2": -2.34, "asymmetry": 0.69}, "C9": {"Vzz_1e21_V_per_m2": 3.02, "asymmetry": 0.71}, "C10": {"Vzz_1e21_V_per_m2": 2.67, "asymmetry": 0.26}, "C11": {"Vzz_1e21_V_per_m2": 2.42, "asymmetry": 0.52}, "C12": {"Vzz_1e21_V_per_m2": -2.79, "asymmetry": 0.44}, "C13": {"Vzz_1e21_V_per_m2": 2.99, "asymmetry": 0.16}, "C14": {"Vzz_1e21_V_per_m2": 4.24, "asymmetry": 0.3}, "C15": {"Vzz_1e21_V_per_m2": 3.53, "asymmetry": 0.92}, "H1": {"Vzz_1e21_V_per_m2": 2.89, "asymmetry": 0.06, "isotope": "2H", "quadrupole_coupling_size_MHz": 0.2, "highest_NQR_line_MHz": 0.153}, "H2": {"Vzz_1e21_V_per_m2": 2.86, "asymmetry": 0.08, "isotope": "2H", "quadrupole_coupling_size_MHz": 0.197, "highest_NQR_line_MHz": 0.152}, "H3": {"Vzz_1e21_V_per_m2": 2.87, "asymmetry": 0.06, "isotope": "2H", "quadrupole_coupling_size_MHz": 0.198, "highest_NQR_line_MHz": 0.152}, "H4": {"Vzz_1e21_V_per_m2": 2.87, "asymmetry": 0.06, "isotope": "2H", "quadrupole_coupling_size_MHz": 0.198, "highest_NQR_line_MHz": 0.152}, "H5": {"Vzz_1e21_V_per_m2": 2.83, "asymmetry": 0.07, "isotope": "2H", "quadrupole_coupling_size_MHz": 0.196, "highest_NQR_line_MHz": 0.15}, "H6": {"Vzz_1e21_V_per_m2": 2.85, "asymmetry": 0.06, "isotope": "2H", "quadrupole_coupling_size_MHz": 0.197, "highest_NQR_line_MHz": 0.151}, "O": {"Vzz_1e21_V_per_m2": 18.4, "asymmetry": 0.79, "isotope": "17O", "quadrupole_coupling_size_MHz": 11.4, "highest_NQR_line_MHz": 3.11}, "N": {"Vzz_1e21_V_per_m2": -7.21, "asymmetry": 0.27, "isotope": "14N", "quadrupole_coupling_size_MHz": 3.57, "highest_NQR_line_MHz": 2.91}, "I": {"Vzz_1e21_V_per_m2": 116, "asymmetry": 0.1, "Vzz_axis": "towards a neighbouring C", "isotope": "127I", "quadrupole_coupling_size_MHz": 1933, "highest_NQR_line_MHz": 579}, "F1": {"Vzz_1e21_V_per_m2": 27.6, "asymmetry": 0.18}, "F2": {"Vzz_1e21_V_per_m2": 28.9, "asymmetry": 0.12}, "F3": {"Vzz_1e21_V_per_m2": 28.9, "asymmetry": 0.13}, "F4": {"Vzz_1e21_V_per_m2": 27.5, "asymmetry": 0.19}}}, "structure": {"cell": {"a": 4.539, "b": 10.95, "c": 12.872, "beta": 90.36}, "sites": [["C", "2a", 0.0108, 0, 0.4791], ["C", "2a", 0.0129, 0.5955, 0.3517], ["C", "2a", 0.0689, 0.819, 0.963], ["C", "2a", 0.1055, 0.008, 0.5804], ["C", "2a", 0.205, 0.5809, 0.5604], ["C", "2a", 0.2219, 0.7912, 0.8735], ["C", "2a", 0.2244, 0.6749, 0.3871], ["C", "2a", 0.3091, 0.5792, 0.6649], ["C", "2a", 0.3257, 0.6852, 0.059], ["C", "2a", 0.323, 0.671, 0.4914], ["C", "2a", 0.3736, 0.253, 0.3705], ["C", "2a", 0.4389, 0.7009, 0.8781], ["C", "2a", 0.4626, 0.254, 0.4722], ["C", "2a", 0.4897, 0.6473, 0.975], ["C", "2a", 0.4935, 0.1667, 0.3023], ["H", "2a", 0.0647, 0.1002, 0.728], ["H", "2a", 0.1058, 0.9323, 0.4278], ["H", "2a", 0.276, 0.9467, 0.6079], ["H", "2a", 0.2131, 0.3176, 0.341], ["H", "2a", 0.3202, 0.7425, 0.3358], ["H", "2a", 0.3702, 0.3198, 0.5259], ["O", "2a", 0.3842, 0.168, 0.2004], ["N", "2a", 0.1174, 0.7683, 0.0538], ["I", "2a", 0.1721, 0.443, 0.7689], ["F", "2a", 0.1421, 0.4036, 0.0426], ["F", "2a", 0.166, 0.852, 0.7858], ["F", "2a", 0.306, 0.0609, 0.0148], ["F", "2a", 0.3777, 0.6341, 0.151]], "relaxed_in": "r²SCAN+rVV10", "starting_structure": "a measured one from the Crystallography Open Database"}, "ground_state": {"method": "r²SCAN+rVV10", "program": "dft", "energy_above_hull_meV_per_atom": 356, "magnetic_order": "none"}, "notes_on_the_results": {"notes": ["Among the atoms of I, Vzz lies along 2 different directions.", "By Löwdin's projections, I's p orbital along the axis of Vzz holds 1.07 electrons, and the two across it 1.94 each on average. These counts move charge from anions to cations, so they compare only between sites with like neighbours, and to about 0.03 electron. In our tests such counts followed large changes of a gradient, but not always those of about 10%.", "Where the asymmetry is near 1, Vzz's sign and axis say little."]}, "run_times": {"this_property": ["r²SCAN+rVV10 single point with electric field gradients (56 atoms, 72 k-points): 22 s on 16 vCPUs (AMD EPYC).", "r²SCAN+rVV10 single point (56 atoms, 72 k-points): 72 s on 16 vCPUs (Intel Xeon).", "Together these used 25 vCPU-minutes."]}}